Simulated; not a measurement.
{"formula": "AgFeO2", "space_group": "R-3m", "property": "band gap and magnetic moments under pressure", "method": {"name": "r²SCAN+U (U = 2.5 eV on Fe), from cells of slightly less and more volume with the shape and atoms relaxed, at 0 K", "program": "dft", "known_error": "In our tests of r²SCAN on nine mostly stiff crystals without moments, the gap's dE/d ln V was on average 1.0 eV from the measured one and its dE/dP 7 meV per GPa, though a soft crystal's error per GPa can be many times that, and those tests say nothing of a magnet's slopes."}, "notes": ["The remaining notes are on the crystal's structure and ground state.", "In our tests on oxides, the gap in r²SCAN with a U missed measured ones by 0.5 eV on average, and was about as often too wide as too narrow.", "r²SCAN+U can choose the wrong magnetic order, or give one to a crystal that really has none."], "caution": "Some of these results are doubtful; see the notes after them.", "values": {"gap_slope_with_pressure_meV_per_GPa": -6.4, "gap_slope_with_log_volume_eV": 0.92, "least_direct_gap_slope_with_log_volume_eV": null, "log_moment_slope_with_log_volume": 0.06, "hydrostatic_bulk_modulus_GPa": 143}, "structure": {"cell": {"a": 3.043, "c": 18.672}, "sites": [["Ag", "3a", 0, 0, 0], ["Fe", "3b", 0, 0, 0.5], ["O", "6c", 0, 0, 0.1118]], "relaxed_in": "r²SCAN+U (U = 2.5 eV on Fe)", "starting_structure": "a measured one from the Crystallography Open Database"}, "ground_state": {"method": "r²SCAN+U", "program": "dft", "energy_above_hull_meV_per_atom": 0, "band_gap_eV": 1.57, "magnetic_order": "antiferromagnetic"}, "notes_on_the_results": {"notes": ["With 2% less and more volume (steps of 0.02 in ln V), and the shape and atoms relaxed, in the same magnetic order, the pressure changes by +2.98 and −2.74 GPa, which is a bulk modulus of 143 GPa. Each 1% of volume changes a by 0.42% and c by 0.16%.", "The r²SCAN+U gap changes by −22 meV when squeezed and by +15 meV when stretched, so dE/d ln V is 0.92 eV and dE/dP is −6.4 meV per GPa.", "The least direct gap changes by −48 meV when squeezed and by +32 meV when stretched. Those make no single slope. The squeezed side alone gives a dE/d ln V of 2.40 eV and the stretched side 1.60, and neither counts as a result.", "The integral of the spin density's size, which is 1.19 μB per atom, changes by −0.13% when squeezed and by +0.12% when stretched, so d ln m/d ln V is 0.06.", "A slope of under 1 eV in the volume is within the method's error, so even its sign is unsure.", "The remaining notes are on the crystal's structure and ground state.", "In its magnetic order, a distortion strains the crystal by up to 0.2%, which is averaged out in the structure that is given."]}, "run_times": {"this_property": ["r²SCAN+U relaxation in a fixed cell, 7 runs (16 atoms, 225 k-points, spin-polarised): from 23 s (2 steps) to 50 s (4 steps) on 16 vCPUs (AMD EPYC), summing to 4.1 min.", "r²SCAN+U single point with band energies, 3 runs (16 atoms, 225 k-points, spin-polarised): from 16 s (bands at 36 k-points) to 28 s (bands at 65 k-points) on 16 vCPUs (AMD EPYC), summing to 68 s.", "Together these used 83 vCPU-minutes."]}}